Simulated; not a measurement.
{"formula": "LuMoO4Br", "space_group": "P-1", "property": "band gap under pressure", "method": {"name": "r²SCAN, from cells of slightly less and more volume with the shape and atoms relaxed, at 0 K", "program": "dft", "known_error": "In our tests of r²SCAN on nine mostly stiff crystals without moments, the gap's dE/d ln V was on average 1.0 eV from the measured one and its dE/dP 7 meV per GPa, though a soft crystal's error per GPa can be many times that."}, "notes": ["The remaining notes are on the crystal's structure and ground state.", "The gap in r²SCAN is typically 20 to 30% too narrow, by our tests."], "caution": "Some of these results are doubtful; see the notes after them.", "structure": {"cell": {"a": 6.898, "b": 7.149, "c": 10.682, "alpha": 102.41, "beta": 108.07, "gamma": 95.56}, "sites": [["Lu", "2i", 0.1231, 0.3335, 0.2339], ["Lu", "2i", 0.1693, 0.0949, 0.7308], ["Mo", "2i", 0.2249, 0.8171, 0.1342], ["Mo", "2i", 0.2713, 0.582, 0.6269], ["O", "2i", 0.0893, 0.0093, 0.1859], ["O", "2i", 0.1546, 0.625, 0.1992], ["O", "2i", 0.1569, 0.7754, 0.7043], ["O", "2i", 0.1517, 0.7365, 0.9571], ["O", "2i", 0.1669, 0.5006, 0.4477], ["O", "2i", 0.2295, 0.3877, 0.6969], ["O", "2i", 0.4622, 0.3468, 0.331], ["O", "2i", 0.4932, 0.8952, 0.204], ["Br", "2i", 0.2345, 0.9881, 0.4776], ["Br", "2i", 0.3132, 0.2782, 0.0148]], "relaxed_in": "r²SCAN", "starting_structure": "a calculated one from the Materials Project"}, "values": {"gap_slope_with_pressure_meV_per_GPa": -10.9, "gap_slope_with_log_volume_eV": 0.67, "least_direct_gap_slope_with_log_volume_eV": 0.75, "hydrostatic_bulk_modulus_GPa": 61.8}, "ground_state": {"method": "r²SCAN", "program": "dft", "energy_above_hull_meV_per_atom": 0, "band_gap_eV": 2.28, "magnetic_order": "none"}, "notes_on_the_results": {"notes": ["With 2% less and more volume (steps of 0.02 in ln V), and the shape and atoms relaxed, the pressure changes by +1.25 and −1.22 GPa, which is a bulk modulus of 61.8 GPa. Each 1% of volume changes a by 0.39%, b by 0.30% and c by 0.37%, and the angles too.", "The r²SCAN gap changes by −14 meV when squeezed and by +13 meV when stretched, so dE/d ln V is 0.67 eV and dE/dP is −10.9 meV per GPa.", "The least direct gap changes by −15 meV when squeezed and by +14 meV when stretched, so its dE/d ln V is 0.75 eV and its dE/dP is −12.1 meV per GPa.", "A slope of under 1 eV in the volume is within the method's error, so even its sign is unsure."]}, "run_times": {"this_property": ["r²SCAN relaxation in a fixed cell, 11 runs (28 atoms, 84 k-points): from 29 s (4 steps) to 1.8 min (7 steps) on 16 vCPUs, summing to 13 min.", "r²SCAN single point with band energies, 3 runs (28 atoms, 24 k-points, bands at 54 k-points): 22 to 36 s each on 16 vCPUs (Intel Xeon), summing to 87 s.", "Together these used 3.9 vCPU-hours."]}}